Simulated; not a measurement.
{"formula": "YPd4In8", "space_group": "I4/mmm", "property": "electric field gradients and quadrupole couplings", "method": {"name": "r²SCAN", "program": "our DFT code", "known_error": "In our tests on 74 crystals, 83 quadrupole couplings of various elements lay typically 10% from the measured ones, and within 25% four times in five, though small ones can be far off."}, "notes": ["The gradients are for atoms at rest. Vzz is the tensor's principal value of largest size. A coupling is the size of eQVzz/h, for the isotope's tabulated quadrupole moment Q (Stone, IAEA, INDC(NDS)-0833, 2021). A site's number counts its element's sites in the structure's order.", "Spin–orbit coupling is left out, which can move the gradients at and beside In. In our tests it moved some heavy elements' by next to nothing, and Bi's in Bi₂Se₃ by over half.", "The gradient at Pd is what is left of large parts that cancel. In our repeats of gradients over 0.3 × 10²¹ V/m² that passed our other checks, our DFT code's and VASP's sizes differed by over a quarter at 3 of 36 sites of Pd and 12 of 55 of Pt."], "caution": "Some of these results are doubtful; see the notes after them.", "structure": {"cell": {"a": 9.502, "c": 5.839}, "sites": [["Y", "2a", 0, 0, 0], ["Pd", "8f", 0.25, 0.25, 0.25], ["In", "8i", 0.3368, 0, 0], ["In", "8j", 0.2799, 0.5, 0]], "relaxed_in": "r²SCAN", "starting_structure": "a guess, made by putting other elements into a known structure and scaling its cell"}, "values": {"sites": {"Y": {"Vzz_1e21_V_per_m2": 3.32, "asymmetry": 0.0}, "Pd": {"Vzz_1e21_V_per_m2": -4.27, "asymmetry": 0.28, "isotope": "105Pd", "quadrupole_coupling_size_MHz": 68.2, "highest_NQR_line_MHz": 20.1}, "In1": {"Vzz_1e21_V_per_m2": 9.83, "asymmetry": 0.23, "Vzz_axis": "along c", "isotope": "115In", "quadrupole_coupling_size_MHz": 183, "highest_NQR_line_MHz": 30.5}, "In2": {"Vzz_1e21_V_per_m2": 9.43, "asymmetry": 0.67, "Vzz_axis": "at right angles to c", "isotope": "115In", "quadrupole_coupling_size_MHz": 176, "highest_NQR_line_MHz": 28.2}}}, "ground_state": {"method": "r²SCAN", "program": "our DFT code", "energy_above_hull_meV_per_atom": 80, "magnetic_order": "none"}, "notes_on_the_results": {"notes": ["By Löwdin's projections, In1's p orbital along the axis of Vzz holds 0.59 electrons, and the two across it 0.75 each on average; In2's p orbital along the axis of Vzz holds 0.65 electrons, and the two across it 0.77 each on average. These counts move charge from anions to cations, so they compare only between sites with like neighbours, and to about 0.03 electron. In our tests an imbalance of under 0.2 electron followed the gradient poorly.", "At Y and Pd, a coarser mesh of k-points may change the gradient by up to a quarter, or by 0.04 × 10²¹ V/m² where it is small."]}, "run_times": {"this_property": ["Our DFT code, r²SCAN single point with electric field gradients (13 atoms, 768 k-points): 7 s on 16 vCPUs (AMD EPYC).", "Our DFT code, r²SCAN single point with electric field gradients (13 atoms, 360 k-points): 43 s on 4 vCPUs (Intel Xeon).", "Our DFT code, r²SCAN single point (13 atoms, 360 k-points): 50 s on 4 vCPUs (Intel Xeon).", "Together these used 8.1 vCPU-minutes."]}}